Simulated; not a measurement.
{"film": "Ni", "face": "Ni(111)", "precursor": "NiCl2", "co_reactants": ["(CH3)3CNH2"], "about": "A calculated cycle of thermal atomic layer deposition (ALD), in growth on one face of the film itself, so it says nothing of nucleation on another material. Its values are calculated, and use a measurement only where they say so. The precursor and the process may never have been tried, and volatility wasn't calculated. * marks an adsorbed species, (g) a gas and (s) a solid. Formulas show which atoms are joined, and no multiple bonds.", "caveat": "In rev-vdW-DF2's tests of this slab with Cl, CO and an adatom, a finer k-mesh than the energies' moved an energy of adsorption by up to 0.01 eV (0.8%), a wider cell (where the site was the same) by 0.007 eV (0.4%), and more held layers by 0.01 eV (0.6%), where the percentages are of those energies' mean size. r²SCAN+rVV10 makes the clean slab a stronger magnet than rev-vdW-DF2 does (0.81 μB an atom against 0.65), and can stand apart on it: counted from CH₄ and H₂, it puts a C atom 0.48 eV higher, against at most 0.13 on the pure metals without spin.", "series": ["Thermal ALD on Ni(111) with (CH3)3CNH2, in which the metal's precursor changes", "Thermal ALD on Ni(111) from NiCl2, in which the co-reactant changes", "Thermal ALD from NiCl2 and (CH3)3CNH2, in which the film or its face changes"], "conditions": "NiCl2 at 10 Pa for 2 s, then (CH3)3CNH2 at 100 Pa for 10 s, each followed by 5 s in vacuum. Single NiCl2 units are in equilibrium with larger molecules, which are taken to land as such units with no barrier.", "method": {"slab": "The slab was cut from the crystal at rev-vdW-DF2's lattice (a = 3.497 Å), and is 6.1 Å thick, with its lowest 50% of atoms held. It's a magnet in rev-vdW-DF2, with up to 0.7 μB on an atom, and the learned potentials that proposed its structures take no spin.", "dft": "Plane-wave PAW DFT in our DFT code. Each adsorbed fragment and each step was calculated alone on a slab about 11 to 14 Å wide. Learned potentials proposed poses and paths, and rev-vdW-DF2 gave the structures and the adsorbates' harmonic vibrations. r²SCAN+rVV10, optB88-vdW and RPBE are single points on those. optB88-vdW is close kin to rev-vdW-DF2, so their agreement shows little. RPBE has no dispersion, and can leave a molecule unbound on those structures, which acts as a false barrier to its landing, so its kinetics means little for bulky precursors.", "network": "The steps were listed by rule: the loss of each ligand, the scissions of small fragments, chosen transfers of H and of ligands, and the ways to volatile products. A step outside that list may be faster. A metal complex or silane that any of our cycles doses is taken only in the pose in which it lands, even where a step makes it on the face. Some have a form that is lower by 0.2 to about 2 eV, so such a step can be far too slow. A larger ligand breaks down only by the one or two routes that a rough search with the learned potential PET-MAD found easiest, and takes H in one order. That choice matters: for one Ru precursor, adding other cycles' carbon fragments cut the growth 7 to 600 times, and the precursor's own deposition thousands of times.", "rates": "Harmonic transition-state theory, on the adsorbates' own modes less a saddle's lowest, with those under 50 cm⁻¹ raised to that, and ideal gases with their full entropy. There's no tunnelling, and equivalent paths count once. Diffusion and a molecule's landing in its adsorbed state are assumed to have no barrier. An atom joins or leaves a solid, with no barrier, as a bare adatom. On a flat face a lone one usually lies well above the solid, so the last ligand may leave more easily at a real step or island. A metal atom can also do so with one of the face's O, as at a kink, and in a further run with one halogen. Either can give etching, which may or may not be real. Where DFT's layers of a compound film's own elements, or of Al or Zn, gather into islands, atoms also pass straight between those and the solids, which can speed etching as well as growth, though a step's values are a lone adatom's. Other atoms first have to leave theirs.", "simulation": "Our own mean-field rate equations, with 15 sites a nm² and nothing fitted to measurements, ran from the clean face for up to 100 cycles. Residues can go on building up for thousands, so even a growth that isn't marked as still changing may later fall, or stop. By-products never return, one with a metal, Si or B but no C or H leaves no faster than its vapour pressure in that functional allows (where it isn't also a reactant, and the calculated solids and 100 Pa of O2 can make it up; RPBE's is often many powers of ten above the others', and can give false etching), and the face keeps its structure. In a cycle, residues stay on top and block the face, and a solid that their chemical potentials favour is only noted. The precursor was also run by itself, on the steps that all its cycles on this face share, and once more with its metal's carbides, nitrides, oxides and phosphides free to grow and one atomic layer of the film within reach. Any carbon of its own can also become graphite, with no barrier, in a third such run, and in no other. In those three its own O, and its N except on a nitride, are crowded as its other fragments are. No other solid has a surface of its own, so the model can miss the growth of an oxide that ends a real window. The cycles ended sooner only where they repeated exactly, or were very slow to integrate. Any others are marked as still changing if their deposit varied by over 5% plus 0.005 atoms a nm² in the last 30, unless they swing. A swing's mean can depend on the time steps. Bare foreign adatoms that are under 1e-20 a site name no solid, unless the face also holds islands of them, or bare carbon chains.", "crowding": "A fragment's binding weakens as in DFT's layers of it, or of one with the same two or more atoms other than H, and steeply beyond the densest, which a small cell can make too sharp for a large ligand. Any other, and NH3, is raised by the layer's spreading pressure times its van der Waals footprint, and if it's volatile by at most its binding. Any attraction in DFT's layers is left out, unless single atoms gather into islands. A gas with a calculated vapour pressure counts as volatile above 1e-4 Pa, a sharp switch that can itself start or stop the growth. Only this cycle's own layers lend their curves, so another cycle on this face may crowd the same fragment differently. A molecule that may lie on top of the layer takes almost no room, so one that evaporates slowly can pile up past a layer. A metal complex's saddle is raised as its reactants are, and any other by the mean of its two sides. There are no hydrogen bonds between unlike species, so NH3 and H2O are hindered too much. In 5678 of our rev-vdW-DF2 calculations of a fragment or a saddle in a layer of another, made after this rule was chosen, the mean rise was 0.52 eV, and 0.80 eV by this rule, whose mean error was 0.50 eV (77% of the rises' mean size). 40% of those layers were of O, CO, Cl or F, and 75% on pure metals. A full layer can jam, since a step's products need their whole size in it, which can give a false lack of growth. Growth can be very sensitive to those sizes: making one residue 7% smaller cut one cycle's a hundredfold, and giving fragments that differ only in H their own sizes, in place of one, moved some onsets by over 200 K, in several functionals alike. The model also assumes that H crowds only H, that bare metal atoms crowd only each other, that a co-reactant's own O, N, halogen, Si, B, Al or Zn species crowd only each other (but for O beside a halide or oxide precursor), and that all the rest crowd each other. In DFT's layers those groups do crowd each other. The assumption stands in for a real layer's defects and for reactions on top of it, so the groups' amounts can add up to more than a real face holds. One further run has a single group. Where a layer was calculated in two cells, and its lone fragment binds more strongly in the wider one than in the narrower, that gain is left out, as is any smaller repulsion."}, "checks_against_measurements": ["This model missed our pass mark against published processes (70% of each outcome right, and temperatures within 50 K, better than guessing their median and 75% in order). So did an earlier version, whose cases guided its changes. It ran at its own doses, on flat faces, and is fitted to no case, but wasn't built blind to any. Growth counted, self-limited or not, at any temperature that the paper tried, unless one foreign solid stayed favoured. The figures are rev-vdW-DF2's. Its new cases are too few for a pass. Of 6 processes that grew the metal, it grew it in 3, but all of those are just old cases with one more dose. In 6 that grew an oxide or a nitride, it grew no metal, but nothing else either. For 7 precursors, its temperatures of decomposition were a mean 219 K from the published ones (42% of the absolute temperature; +162 K with its sign), or 120 K (23%; +40 K) if their carbon can become graphite, against 85 K for guessing their median. Many of the published ones are only upper bounds, and one is disputed. On the old cases, which are no test of the changes, it grew the metal in 19 of the 24 that did (RPBE in 4, and rev-vdW-DF2 in 2 if every adsorbate crowds every other), and wrongly in 3 of the 11 that didn't. It was off by 78 K (16%; +58 K) in 18 lowest reported temperatures of growth, against 47 K for guessing, and by 267 K (50%; +255 K) in 8 of decomposition, or 126 K (24%; +37 K) with graphite, against 86 K. Temperatures outside 50 to 650 °C count as those ends, and without graphite 9 of the 15 precursors didn't decompose below 650 °C. Most of the processes that grew the metal burn the ligands of Ru, Rh or Ir, and none confirms the model's growth from a chloride, or of a silicide or an aluminide.", "The model also missed our pass mark on published processes for Co, Cu, Ni, Pt, W and four nitrides, with no silicide or aluminide among them. They were listed beforehand, but the model was then changed after runs on closely related cycles, and a few weren't calculated. In rev-vdW-DF2 it grew the metal in 13 of 15 that did (7 if every adsorbate crowds every other, and 4 in RPBE), though two of those were only a Cu precursor's own decomposition. The count stayed at 13 until more of nitrogen's steps were added, which made it 14, but that came after these results had been seen, so the gain is no test. It grew the metal in just 2 of 12 more that had been set aside as poorer tests. It grew a conducting nitride in 2 of 10 that did, and only from 450 °C. Of 28 that gave an oxide, another nitride or nothing, it wrongly grew the conductor in 11 (4 with that crowding), and nothing in 14. With O₂ or O₃ as the only co-reactant, all 12 processes of Co, Cu, Ni and W really gave oxides, but it gave the metal in 7. It was off by a mean 122 K (23% of the absolute temperature; +89 K with its sign) in 11 lowest reported temperatures of growth, most of all on the nitrides, against 79 K for guessing their median. In 11 temperatures of decomposition, many only bounds and none on Cu or Ni, it was off by 264 K (51%; +264 K), or 135 K (26%; +84 K) with graphite, against 66 K. Those figures count as 650 °C the 2 that didn't grow below that, and the 7 that didn't decompose (1 with graphite).", "Against the tabulated enthalpies of 26 whole reactions of 12 precursors (halides, carbonyls and RuO₄), for each molecule of precursor, the mean absolute error was 1.57 eV (47% of the mean size) in rev-vdW-DF2, 1.59 (47%) in r²SCAN+rVV10, 1.94 (57%) in optB88-vdW and 1.76 (52%) in RPBE. Every one was too far uphill in every method, so the methods' spread doesn't show this error. VASP repeated three of them in all but RPBE, and was a further 0.05 to 0.36 eV uphill (2% to 13% of the error). In rev-vdW-DF2, 93 differences between them of over 0.3 eV (5.1 on average) were 15% off, and 95% had the right sign. So rev-vdW-DF2 missed our pass mark (0.5 eV and 15%). For 3 that burn two precursors' ligands, the mean absolute error was 5.53 eV (8.9% of the mean size) in rev-vdW-DF2, 4.46 (7.1%) in r²SCAN+rVV10, 5.67 (9.1%) in optB88-vdW and 4.88 (7.8%) in RPBE. So rev-vdW-DF2 missed our pass mark (the same).", "Against 15 barriers of small molecules on Ru, Rh, Ir and NiAl, derived from measurements (three are those of functionals that match molecular beams, one of them RPBE), the mean absolute error was 0.41 eV (46% of the mean size) in rev-vdW-DF2, 0.50 (55%) in r²SCAN+rVV10, 0.35 (39%) in optB88-vdW and 0.16 (18%) in RPBE. On average rev-vdW-DF2 put the 7 from the gas 0.56 eV (77%) too low, the 5 splittings on the surface 0.29 eV (31%) too low and the 3 recombinations 0.28 eV (22%) too high. In rev-vdW-DF2, 29 differences between them of over 0.2 eV (0.87 on average) were 58% off, and 86% had the right sign. So rev-vdW-DF2 missed our pass mark (0.2 eV and 25%, with differences under 50% off and 85% right in sign). RPBE met it. Trends between faces are barely tested. No measured case had a halogen, a precursor or a large ligand, or was on Mo or a silicide.", "Against 9 binding energies of H, O and small molecules on Ru, Rh and Ir, derived from measurements, the mean absolute error was 0.33 eV (29% of the mean size) in rev-vdW-DF2, 0.49 (43%) in r²SCAN+rVV10, 0.33 (29%) in optB88-vdW and 0.29 (25%) in RPBE. In rev-vdW-DF2, all of them were too strong. RPBE's error is mostly that of NH₃ and two alkanes, which it binds too weakly or not at all. In rev-vdW-DF2, 7 differences between them of over 0.2 eV (0.61 on average) were 25% off, and 100% had the right sign. So rev-vdW-DF2 missed our pass mark (0.2 eV and 25%, with differences under 50% off and 85% right in sign). Trends between faces are barely tested. No measured case had a halogen, a precursor or a large ligand, or was on Mo or a compound."], "this_network": {"fragments": 67, "steps": {"with a saddle": 101, "with an estimated top": 2, "dropped, since a fragment of theirs falls apart by itself": 1, "left out for want of a value": 1}, "layers": 12, "left_out": ["NH3* + Cl* → NH2* + HCl*"]}, "how_steps_are_given": "Each functional's list is the reaction energy and the barrier (electronic, in eV), and log10 of the rate constant per second at 200, 300 and 400 °C. All are for the bare face, and count from reactants that lie apart, so crowding changes them. A rate is the constant times each reactant's coverage, and a landing's is for one site at its dose's pressure. The bonds and the prefactor are rev-vdW-DF2's, and the prefactor goes with the electronic barrier at 300 °C. The lists of fastest steps rank only scissions, chosen transfers and desorption, and not additions or most other reverse steps, which may be faster.", "cycle": {"simulation": "rev-vdW-DF2's at 325 °C", "outcome": "unlimited growth", "its last cycle's balance for each Ni atom, to two figures, without traces but with side reactions, which an endless supply of gas can make huge": "0.045 [NiCl2]2(g) + 0.91 NiCl2(g) → Ni(s) + Cl2(g)", "doubt": "For its gases to leave at 325 °C, the model's crowding has to weaken their binding: Cl2's by at least 2.4 eV. On a real face they may stay, or react in another way.", "route": "One closed route along that cycle's net flows, for one unit of Ni. Others run beside it, so its net reaction needn't be the balance. By rev-vdW-DF2's free energies, about 1e-3 Pa of each by-product would stop it, and the model lets none build up. On balance this route takes up no (CH3)3CNH2.", "net": {"reaction": "NiCl2(g) → Ni(s) + Cl2(g)", "electronic energy, and free energy at 200, 300 and 400 °C with each gas at 1 bar, in eV": {"rev-vdW-DF2": [0.29, 0.48, 0.52, 0.56], "r²SCAN+rVV10": [0.85, 1.03, 1.07, 1.11], "optB88-vdW": [0.4, 0.59, 0.63, 0.67], "RPBE": [0.85, 1.04, 1.08, 1.12]}, "agreement": "The functionals agree on the sign at 300 °C, where they differ by up to 0.56 eV, or 68% of its mean size.", "by_other_methods": {"about": "Enthalpy at 298 K, partly from measurement. The gases and the solid's free atoms are in each method, in Gaussians, with rev-vdW-DF2's vibrations. The atoms condense by their elements' measured enthalpies of sublimation (CRC Handbook, 2000), and a compound forms from its elements in rev-vdW-DF2. It has no spin–orbit coupling, whose lowering of a heavy atom would put deposition further downhill. No rate or simulation uses it. Against the tabulated enthalpies of 12 reductions of gaseous halides and oxides by H₂, the mean absolute error was 0.46 eV (20% of the mean size) in ωB97M-V, 0.55 (23%) in ωB97M(2) and 0.35 (15%) in CCSD(T). So ωB97M-V missed our pass mark (0.5 eV and 15%). On the 26 reactions by which the slabs' methods were checked, the mean absolute error was 0.72 eV (21% of the mean size) in ωB97M-V, 0.85 (25%) in ωB97M(2) and 0.32 (9.4%) in CCSD(T). On the 3 that burn ligands, the mean absolute error was 1.68 eV (2.7% of the mean size) in ωB97M-V, 1.68 (2.7%) in ωB97M(2) and 0.32 (2.1%) in CCSD(T) (on the 1 that gave a value). No scored case had Rh or Ir. The double hybrid ωB97M(2) can break down on Ni and Co complexes: it gives 4.0 eV for Ni(CO)4 → Ni + 4 CO, over twice CCSD(T)'s 1.9. No scored case had Co.", "enthalpy_at_25_°C_eV": {"CCSD(T)": 0.78, "ωB97M-V": 0.69, "ωB97M(2)": 0.96}}}, "doses": [{"dose": "NiCl2", "sum": "NiCl2(g) → Ni(s) + Cl2(g)", "steps": [{"step": "NiCl2(g) → NiCl2*", "rev-vdW-DF2": [-3.18, 0.0, 3.4], "r²SCAN+rVV10": [0.0], "optB88-vdW": [-3.14, 0.0, 3.5], "RPBE": [-1.83, 0.0, 3.9]}, {"step": "NiCl2* → NiCl* + Cl*", "rev-vdW-DF2": [0.14, 0.32, 9.3, 9.8, 10.3], "r²SCAN+rVV10": [0.07, 0.27, 9.8, 10.3, 10.6], "optB88-vdW": [0.14, 0.32, 9.3, 9.9, 10.3], "RPBE": [0.12, 0.31, 9.4, 10.0, 10.4], "bonds_at_the_saddle": "Ni–Cl 2.81 Å", "log10_prefactor": 12.7}, {"step": "NiCl* → Ni* + Cl*", "rev-vdW-DF2": [0.01, 0.23, 9.9, 10.4, 10.7], "r²SCAN+rVV10": [-0.02, 0.14, 10.9, 11.2, 11.4], "optB88-vdW": [0.05, 0.28, 9.5, 10.0, 10.4], "RPBE": [0.12, 0.37, 8.5, 9.1, 9.6], "bonds_at_the_saddle": "Ni–Cl 2.77 Å", "log10_prefactor": 12.4}, {"step": "2 Cl* → Cl2(g)", "note": "No minimum was found for Cl2*, whose pieces stand for it.", "rev-vdW-DF2": [4.49, 4.49, -31.2, -23.0, -17.3], "r²SCAN+rVV10": [5.29, 5.29, -39.7, -30.1, -23.3], "optB88-vdW": [4.47, 4.47, -31.0, -22.8, -17.1], "RPBE": [3.5, 3.5, -20.7, -14.3, -9.9], "log10_prefactor": 16.5}, {"step": "Ni* → Ni(s)", "reaction_energy_eV": {"rev-vdW-DF2": -1.17, "r²SCAN+rVV10": -1.26, "optB88-vdW": -1.11, "RPBE": -1.05}}]}]}, "competing_reactions": {"fastest_steps_of_each_reactant_and_ligand": {"NiCl2*": [{"step": "NiCl2* → NiCl* + Cl*", "values": "as above"}, {"step": "NiCl2* + H* → NiCl* + HCl*", "note": "Its top is the highest of several saddles.", "rev-vdW-DF2": [1.83, 1.87, -5.4, -1.8, 0.7], "r²SCAN+rVV10": [2.04, 2.1, -7.9, -3.9, -1.1], "optB88-vdW": [1.77, 1.78, -4.5, -1.0, 1.4], "RPBE": [1.53, 1.53, -1.3, 1.8, 3.9], "bonds_at_the_saddle": "Ni–Cl 3.53 Å, Cl–H 1.30 Å", "log10_prefactor": 14.6}, {"step": "NiCl2* → NiCl2(g)", "rev-vdW-DF2": [3.18, 3.18, -16.5, -10.7, -6.7], "r²SCAN+rVV10": [-17.1, -11.3, -7.2], "optB88-vdW": [3.14, 3.14, -16.1, -10.4, -6.4], "RPBE": [1.83, 1.83, -2.2, 1.1, 3.3], "log10_prefactor": 17.2}], "(CH3)3CNH2*": [{"step": "(CH3)3CNH2* → (CH3)3CNH2(g)", "rev-vdW-DF2": [1.24, 1.24, 4.8, 7.0, 8.4], "r²SCAN+rVV10": [1.36, 1.36, 3.5, 5.9, 7.5], "optB88-vdW": [1.33, 1.33, 3.9, 6.2, 7.8], "RPBE": [0.2, 0.2, 13.0, 13.1, 13.1], "log10_prefactor": 17.8}, {"step": "(CH3)3CNH2* → CH3C(CH2)(CH3)NH2* + H*", "rev-vdW-DF2": [0.15, 0.78, 5.6, 6.7, 7.6], "r²SCAN+rVV10": [0.03, 0.8, 5.4, 6.6, 7.5], "optB88-vdW": [0.28, 0.89, 4.5, 5.8, 6.8], "RPBE": [0.58, 1.09, 2.3, 4.0, 5.3], "bonds_at_the_saddle": "C–H 1.57 Å", "log10_prefactor": 13.6}]}, "the_precursor_alone": {"about": "One dose and purge of the precursor on the clean face at 400 °C, in rev-vdW-DF2's simulation.", "gases_given_off_less_taken_up_per_nm2": {"NiCl2(g)": -6.2, "Cl2(g)": 2.3, "[NiCl2]2(g)": -0.019}, "left_on_each_nm2": {"Cl*": 7.7}, "doubt": "For its gases to leave at 400 °C, the model's crowding has to weaken their binding: Cl2's by at least 2.2 eV. On a real face they may stay, or react in another way.", "one_of_its_routes": "NiCl2(g) → Ni(s) + 2 Cl*", "steps": [{"step": "NiCl2(g) → NiCl2*", "values": "as above"}, {"step": "NiCl2* → NiCl* + Cl*", "values": "as above"}, {"step": "NiCl* → Ni* + Cl*", "values": "as above"}, {"step": "Ni* → Ni(s)", "values": "as above"}]}, "by_thermodynamics": {"about": "Each reactant's most favourable overall reaction by itself or with the film, whatever its rate, among the calculated solids and this network's gases, by rev-vdW-DF2's free energy at 300 °C.", "NiCl2": {"reaction": "NiCl2(g) → NiCl2(s)", "electronic energy, and free energy at 200, 300 and 400 °C with each gas at 1 bar, in eV": {"rev-vdW-DF2": [-2.03, -1.04, -0.84, -0.64], "r²SCAN+rVV10": [-2.61, -1.61, -1.41, -1.22], "optB88-vdW": [-2.18, -1.18, -0.99, -0.79], "RPBE": [-0.91, 0.09, 0.29, 0.48]}, "agreement": "The functionals disagree on the sign at 300 °C, where they differ by up to 1.70 eV, or 193% of its mean size."}, "(CH3)3CNH2": {"reaction": "(CH3)3CNH2(g) → 5/4 C(s) + 1/2 N2(g) + 11/4 CH4(g)", "electronic energy, and free energy at 200, 300 and 400 °C with each gas at 1 bar, in eV": {"rev-vdW-DF2": [-0.53, -2.19, -2.48, -2.77], "r²SCAN+rVV10": [-0.49, -2.15, -2.44, -2.73], "optB88-vdW": [-0.62, -2.29, -2.58, -2.87], "RPBE": [-0.92, -2.58, -2.88, -3.17]}, "agreement": "The functionals agree on the sign at 300 °C, where they differ by up to 0.44 eV, or 17% of its mean size."}}, "decomposition_in_the_gas": {"method": "Single points in Gaussian bases in our DFT code, on PBE0-D3(BJ) structures, for the single steps that a search with the learned potential OrbMol-v2 found likeliest. Saddles have transition-state theory's rates, and bonds that break without one a ceiling, from rejoining at every collision. The rates are for 10 Pa of the vapour in 100 Pa of N2, and are forward ones alone, so less is lost where the products rejoin. Surfaces, chains and routes of several steps aren't counted, and can be far faster. Against 5 measured rates of silanes' and aluminium alkyls' eliminations at high pressure, the rates were off by a mean factor of 18.1 in ωB97M-V, 19.8 in PBE0-D3(BJ) and 86.0 in r²SCAN-D4. As free-energy barriers, in ωB97M-V, 8 differences between them of over 0.2 eV (0.68 on average) were 29% off, and 100% had the right sign. So ωB97M-V missed our pass mark (tenfold, with differences under 50% off and 85% right in sign). No transition metal's rate was checked, nor the slowing at low pressure. These rates aren't in the simulation.", "NiCl2": {"fastest_at_400_°C": "NiCl2 → NiCl + Cl", "doubts": ["These are the rates of the route through single NiCl2 alone, and neither the vapour's rate nor a ceiling on it: at 300 °C it's mostly oligomers, which may decompose far faster by themselves."], "log10 of the calculated channels' forward rate per second at 200, 300 and 400 °C": {"ωB97M-V": [-29.8, -21.9, -16.8], "PBE0-D3(BJ)": [-31.4, -23.2, -17.9], "r²SCAN-D4": [-35.1, -26.2, -20.6], "ωB97M(2)": [-28.6, -20.9, -16.0], "CCSD(T)": [-32.5, -24.1, -18.7]}, "notes_on_the_results": {"doubts": ["The splitting of Ni2Cl4 isn't counted as decomposition. In ωB97M-V, under 0.1% of the formula units in 10 Pa are single NiCl2 at 100 °C, and 96.7% at 400 °C. The total lacks their reactions with each other, and the oligomers' own channels."]}}, "(CH3)3CNH2": {"fastest_at_400_°C": "(CH3)3CNH2 → CH3C(CH3)NH2 + CH3", "log10 of a ceiling on the calculated channels' forward rate per second at 200, 300 and 400 °C": {"ωB97M-V": [-17.9, -11.6, -7.0], "PBE0-D3(BJ)": [-16.1, -9.9, -5.6], "r²SCAN-D4": [-13.8, -7.9, -3.9], "ωB97M(2)": [-18.6, -12.3, -7.6], "CCSD(T)": [-18.3, -11.8, -7.1]}}}}, "simulated_growth": {"about": "Simulated every 25 °C. Growth is the metal's atoms a nm² in the last cycle, and counts from 0.15. It's unlimited, as in chemical vapour deposition, if it's over 30 or if a dose of the precursor by itself still deposits over a quarter as much after 200 to 1,900 s of it, on the shared steps, which lack any traps or routes that this cycle's add. That deposit may then still be changing, by tenfold or more. What one reactant deposits otherwise is named at about that share, and etching is a net loss of the metal. Such rates assume an endless supply of gas. Self-limited growth needn't be saturated, since the cycle may clear the residues that stop a reactant by itself. A window is where growth is self-limited, the metal's share of the deposit is within 9 at.% of the film's, the precursor doesn't go on depositing with its residues, and no foreign solid is named. One is named only if it's favoured at the end of every dose (in unlimited growth, of the precursor's), among the elements and the incomplete set of compounds, nearly all binary, that were calculated. The face also has to hold over one atom a nm² of each of its foreign elements, even if only in whole ligands, so a solid may be favoured within a window too. Of several, the one that gains most for each of its atoms is named, though another may be more stable. All four functionals put every checked deposition from a halide, a carbonyl or RuO4 too far uphill, by about half of its enthalpy's mean size, so a lack of growth, or etching, may be false even where they agree.", "doubt": "For this halide the functionals may err downhill. rev-vdW-DF2's enthalpy of NiCl2(g) → Ni(s) + Cl2(g) at 25 °C is 0.29 eV, 63% under CCSD(T)'s 0.78 (which uses the metal's measured sublimation), and optB88-vdW's is near it. So their growth, above all by the precursor alone, may be false or begin too cold. In rev-vdW-DF2 NiCl2's dose is over 10,000 times its vapour pressure at 50 to 275 °C, so it would probably just condense there. The model doesn't let it, so any growth there may be false. ", "rev-vdW-DF2": {"outcomes": {"50 to 150 °C": "no growth of Ni", "175 to 225 °C": "no growth of Ni, with solid NiCl2 favoured", "250 to 300 °C": "no growth of Ni", "325 to 375 °C": "unlimited growth", "400 °C": "unlimited growth, with solid C favoured", "425 to 475 °C": "no growth of Ni, with solid C favoured", "500 to 650 °C": "unlimited growth, with solid C favoured"}, "°C": [100, 150, 200, 250, 300, 350, 400], "Ni in a cycle": [0, 0, 0, 0.0059, 0.053, 0.41, 2.1], "Ni from the precursor alone": [0.02, 0, 0, 0, 0.053, 0.41, 2.3], "still_changing_in_the_last_cycle": "425 and 500 to 650 °C", "at_300_°C_where_the_cycles_give_no_growth": {"left_on_each_nm2": {"Cl*": 8.2}, "most_limiting_step": "2 Cl* → Cl2(g), in the dose and purge of NiCl2. Its barrier on the bare face is 4.49 eV. Made ten times faster both ways, it raises the growth a few cycles later from 0.053 to 0.2, the most of 3 tried that pile up no residue. Over the last 20 of 200 more cycles the mean growth is 0.2 with that haste, and 0.053 without."}}, "r²SCAN+rVV10": {"outcomes": {"50 to 300 °C": "no growth of Ni, with solid NiCl2 favoured", "325 to 375 °C": "no growth of Ni", "400 to 650 °C": "no growth of Ni, with solid C favoured"}, "°C": [100, 150, 200, 250, 300, 350, 400], "Ni in a cycle": [0, 0, 0, 0, 0, 0, 0.01], "Ni from the precursor alone": [0.013, 0, 0, 0, 0, 0, 0], "still_changing_in_the_last_cycle": "450 and 650 °C", "at_400_°C_where_the_cycles_give_no_growth": {"left_on_each_nm2": {"Cl*": 7.2, "CCC*": 0.55, "N*": 0.1}, "most_limiting_step": "Cl* + H* → HCl*, in the dose and purge of (CH3)3CNH2. Its barrier on the bare face is 2.07 eV. Made ten times faster both ways, it raises the growth a few cycles later from 0.01 to 0.021, the most of 20 tried that pile up no residue. Over the last 20 of 200 more cycles the mean growth is 0.019 with that haste, and 0.0084 without."}}, "optB88-vdW": {"outcomes": {"50 to 125 °C": "no growth of Ni", "150 to 250 °C": "no growth of Ni, with solid NiCl2 favoured", "275 to 325 °C": "no growth of Ni", "350 °C": "unlimited growth", "375 to 400 °C": "unlimited growth, with solid C favoured", "425 to 475 °C": "no growth of Ni, with solid C favoured", "500 to 650 °C": "unlimited growth, with solid C favoured"}, "°C": [100, 150, 200, 250, 300, 350, 400], "Ni in a cycle": [0, 0, 0, 0, 0.028, 0.22, 0.92], "Ni from the precursor alone": [0.017, 0, 0, 0, 0.028, 0.22, 1.1], "still_changing_in_the_last_cycle": "400 and 525 to 650 °C", "at_325_°C_where_the_cycles_give_no_growth": {"left_on_each_nm2": {"Cl*": 8.1}, "most_limiting_step": "2 Cl* → Cl2(g), in the dose and purge of NiCl2. Its barrier on the bare face is 4.47 eV. Made ten times faster both ways, it raises the growth a few cycles later from 0.083 to 0.33, the most of 2 tried that pile up no residue. Over the last 20 of 200 more cycles the mean growth is 0.32 with that haste, and 0.082 without."}}, "RPBE": {"outcomes": {"50 to 575 °C": "no growth of Ni", "600 to 625 °C": "no growth of Ni, with solid C favoured", "650 °C": "unlimited growth, with solid C favoured"}, "°C": [100, 150, 200, 250, 300, 350, 400], "Ni in a cycle": [0, 0, 0, 0, 0, 0, 0], "Ni from the precursor alone": [0, 0, 0, 0, 0, 0, 0], "at_400_°C_where_the_cycles_give_no_growth": {"left_on_each_nm2": {"Cl*": 2.6}, "most_limiting_step": "2 Cl* → Cl2(g), in the dose and purge of NiCl2. Its barrier on the bare face is 3.50 eV. Made ten times faster both ways, it raises the growth a few cycles later from 0.0013 to 0.011, the most of 5 tried that pile up no residue. Over the last 20 of 200 more cycles the mean growth is 0.011 with that haste, and 0.0013 without."}}, "rev-vdW-DF2, if every adsorbate crowds every other": {"50 to 150 °C": "no growth of Ni", "175 to 225 °C": "no growth of Ni, with solid NiCl2 favoured", "250 to 300 °C": "no growth of Ni", "325 to 400 °C": "unlimited growth", "425 to 650 °C": "unlimited growth, with solid C favoured"}, "rev-vdW-DF2, if a metal atom can join or leave the film with one halogen, as at a kink": {"50 to 75 °C": "no growth of Ni", "100 to 225 °C": "no growth of Ni, with solid NiCl2 favoured", "250 to 275 °C": "no growth of Ni", "300 °C": "unlimited growth, with solid NiCl2 favoured", "325 to 375 °C": "unlimited growth", "400 °C": "unlimited growth, with solid C favoured", "425 to 450 °C": "no growth of Ni, with solid C favoured", "475 to 650 °C": "unlimited growth, with solid C favoured"}}, "one_simulated_cycle": {"about": "Cycle 100 of rev-vdW-DF2's simulation at 325 °C, on each nm². Only the largest amounts are given.", "doses": [{"dose": "NiCl2", "gases_given_off_less_taken_up": {"NiCl2(g)": -0.16, "Cl2(g)": 0.15, "[NiCl2]2(g)": -0.007}, "left_after_its_purge": {"Cl*": 8.2}}, {"dose": "(CH3)3CNH2", "gases_given_off_less_taken_up": {"NiCl2(g)": 0.018}, "left_after_its_purge": {"Cl*": 8.2}}]}, "simulated_window_up_to_400_°C": {"rev-vdW-DF2": "none", "r²SCAN+rVV10": "none", "optB88-vdW": "none", "RPBE": "none", "agreement": "No functional has one.", "rev-vdW-DF2, if every adsorbate crowds every other": "none", "rev-vdW-DF2, if the steps whose tops weren't found have no barrier": "none", "rev-vdW-DF2, if a metal atom can join or leave the film with one halogen, as at a kink": "none"}}